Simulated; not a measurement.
{"formula": "YV4Fe8", "space_group": "I4/mmm", "property": "relaxed structure and formation energy", "method": {"name": "r²SCAN", "program": "dft", "known_error": "On magnetic metals in our tests, it missed measured formation enthalpies by 0.08 eV per atom and volumes by 2% on average. Its competing phases and elements may have used any of our builds. Put on one zero, their energies agreed within 0.13 meV per atom in nine of ten, but about one magnetic run in fifty ended in another state."}, "notes": ["A learned potential took the relaxation's first steps, and DFT finished it. No distortion of lower symmetry was looked for, except any that an order of spins or orbitals brings, so the crystal may be unstable against one.", "The hull is built from a list of measured and predicted phases of these elements, in the same method. Most of those were relaxed by a learned potential and then loosely by DFT, which in a few left the potential's cell as it was.", "In our tests the cohesive energies of 22 transition metals missed by 0.4 eV per atom on average, and a compound carries its elements' errors in proportion.", "The states at the Fermi level are averaged over about 0.1 eV.", "A label such as Fe1 counts that element's sites, in the structure's order.", "The formation energy is relative to hcp Y (ferromagnetic in r²SCAN, unlike the real metal; the moments lower that metal by about 40 meV per Y atom), bcc V and ferromagnetic bcc Fe.", "Our list of phases has no other structure of this formula, so none was compared.", "r²SCAN puts the magnetic metals Cr, Fe and Co too low in energy beside many of their compounds, so one that has been made can seem unstable, most of all where that element is among its competing phases. In our tests, the formation energies of CoSb, Co₂P, Zr₂Co, HfCo₂, FeGe, FeSi and Cr₃Si lay about 0.1 to 0.2 eV per atom above measured ones, but those of Pt's alloys with Cr or Fe (CrPt₃, FePt, FePt₃ and Fe₃Pt) lay about as far below.", "r²SCAN can give a metal moments that are too large, or that the real one lacks, and can choose the wrong order."], "structure": {"cell": {"a": 8.616, "c": 4.747}, "sites": [["Y", "2a", 0, 0, 0], ["V", "8i", 0.3583, 0, 0], ["Fe", "8f", 0.25, 0.25, 0.25], ["Fe", "8j", 0.2727, 0.5, 0]], "relaxed_in": "r²SCAN", "before_relaxation": {"source": "a guess, made by putting other elements into another crystal's structure, and relaxing or resizing it with learned potentials", "space_group": "I4/mmm", "cell": {"a": 8.635, "c": 4.789}, "sites": [["Y", "2a", 0, 0, 0], ["V", "8i", 0.3547, 0, 0], ["Fe", "8f", 0.25, 0.25, 0.25], ["Fe", "8j", 0.2767, 0.5, 0]]}}, "values": {"formation_energy_eV_per_atom": -0.038, "energy_above_hull_meV_per_atom": 79, "cohesive_energy_eV_per_atom": 4.66, "band_gap_eV": 0.0, "states_at_fermi_level_per_eV_per_atom": 0.54, "unenhanced_sommerfeld_coefficient_mJ_per_K2_per_mol_of_atoms": 1.26, "density_g_per_cm3": 6.97, "volume_Å3_per_atom": 13.55, "magnetic_order": "ferrimagnetic", "kind_of_order_is_decided_in_this_method": true, "net_moment_μB_per_formula_unit": 11.05, "dimensions_of_bonding": 3, "is_polar": false, "nearest_neighbours_Å": {"Fe–Fe": 2.37, "V–V": 2.44, "Y–Fe": 3.08}, "neighbours": {"Y": "16 Fe (8 at 3.08 and 8 at 3.27 Å) and 4 V at 3.09 Å", "V": "5 V (1 at 2.44 and 4 at 2.94 Å), 8 Fe (6 at 2.63 and 2 at 2.65 Å) and 1 Y at 3.09 Å", "Fe1": "6 Fe (2 at 2.37 and 4 at 2.47 Å), 4 V at 2.63 Å and 2 Y at 3.27 Å [icosahedron]", "Fe2": "6 Fe (4 at 2.47 and 2 at 2.77 Å), 4 V (2 at 2.63 and 2 at 2.65 Å) and 2 Y at 3.08 Å [distorted icosahedron]"}, "lowest_mixture_of_other_formulas": [{"formula": "VFe2", "space_group": "I4/mmm", "share_of_atoms": 0.923, "formation_energy_eV_per_atom": -0.127, "structure_is_by_analogy": true}, {"formula": "Y", "share_of_atoms": 0.077}], "energy_above_that_mixture_meV_per_atom": 79}, "notes_on_the_results": {"notes": ["The relaxed crystal is itself among the listed phases, one built by analogy with a form of TbV₄Fe₈."]}, "run_times": {"relaxation_and_ground_state": ["The learned potential PET-OMat, first guess at the structure, which DFT may not use (13 atoms): 8 s on 4 vCPUs (AMD EPYC).", "r²SCAN single point, 3 runs (13 atoms, spin-polarised): from 65 s (81 k-points) to 1.7 min (160 k-points, light settings) on 4 vCPUs (Intel Xeon), summing to 4.3 min.", "r²SCAN single point, 3 runs (13 atoms, 160 k-points, spin-polarised, light settings): 2.0 to 4.7 min each on 16 vCPUs, summing to 9.3 min.", "r²SCAN relaxation, 2 runs (13 atoms, 256 k-points, spin-polarised): 39 s (6 steps) and 2.6 min (11 steps) on 16 vCPUs (Intel Xeon).", "r²SCAN single point, 26 runs (13 atoms, 160 k-points, light settings): from 18 s to 3.2 min (both of those: spin-polarised) on 4 vCPUs (Intel Xeon), summing to 25 min.", "r²SCAN single point, 26 runs (spin-polarised): from 13 s (13 atoms, 160 k-points, light settings) to 1.7 min (13 atoms, 500 k-points) on 16 vCPUs, summing to 17 min.", "r²SCAN single point, with its SCF unconverged (13 atoms, 160 k-points, spin-polarised, light settings): 6.9 min on 4 vCPUs (Intel Xeon).", "r²SCAN single point with band energies (13 atoms, 648 k-points, bands at 140 k-points, spin-polarised): 81 s on 16 vCPUs (Intel Xeon).", "Together these used 11 vCPU-hours."]}}